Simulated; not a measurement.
{"material": "amorphous Al₈₂Si₁₂Hf₆ oxynitride with 50% N", "nominal_atomic_percent": {"Al": 36.09, "Hf": 2.64, "N": 27.99, "O": 27.99, "Si": 5.28}, "how_its_cells_were_made": "The learned potential PET-MAD-S 1.6 cooled 6 melts of about 100 atoms (starting temperature 3300 to 3900 K) at 72 to 86 K/ps, with its pressure corrected to DFT's, to 45% of their starting temperature, and then to 300 K in a few ps. VASP, in r²SCAN+rVV10 without spin, then relaxed each glass's atoms and volume at 0 K. Springs kept the hot anions from pairing. So fast a quench leaves more disorder than a real glass has, and the composition may really crystallise or unmix.", "cells": 6, "density": {"method": "The volume that VASP's r²SCAN+rVV10 gave after the learned potential's quench.", "known_error": "It was 4% from the measured density (root mean square) in 45 oxide glasses and dense films.", "g_per_cm3": 3.63}, "thermal_conductivity": {"method": "Calculated by the harmonic theory of Allen and Feldman, in r²SCAN+rVV10 without spin, by our plane-wave PAW DFT code. That relaxed each cell's atoms again at its volume, to 0.003 eV/Å, and found its force constants by perturbation theory, at 500 eV and Γ. They were interpolated to 4×4×4 wavevectors, with the long-ranged forces of the Born charges. A mode's diffusivity sums its couplings to the others by the heat flux, and we gave that sum's delta function a Gaussian's standard deviation of 1.6 meV, which is four spacings of the lower half of the modes. The modes have Bose–Einstein statistics, and the structure is frozen at every temperature. Anharmonicity, the long free paths of sound waves, any electrons' heat and a film's interfaces are left out.", "known_error": "It usually reads low, and it failed its check on films. For about 55 bulk oxide glasses at room temperature, it gave a median 0.8 of the measured value, and 0.65 to 1.1 for eight in ten. About a quarter of those were measured as diffusivities, which we multiplied by our own heat capacities. For 19 oxide and nitride films the median was 0.8 too, but that range was 0.5 to 1.6, and it predicted the changes between one laboratory's films no better than assuming none. In–Zn and In–Ga–Zn oxides read 0.45 to 0.75, and no oxide of Hf or Zr could be checked. Other temperatures are nearly unchecked, and the cold values can be much lower still, as Si₃N₄'s was at 100 K.", "numerical_tests": "In tests on three to fourteen oxide cells each, other k-points, a higher cutoff or HSE06 moved the value at 300 K by under 2%. Twice the atoms moved Al₂O₃'s by 2%, and SiO₂'s by −1 ± 8%. VASP's force constants, with our own sum, agreed within 3% in two cells.", "cautions": ["Some of these results are doubtful; see the notes after them."], "at_300_k_w_per_m_k": 1.3, "its_standard_error_over_the_cells": 0.01, "by_cell_at_300_k_w_per_m_k": {"1": 1.28, "2": 1.29, "3": 1.28, "4": 1.26, "5": 1.35, "6": 1.34}, "thermal_diffusivity_at_300_k_mm2_per_s": 0.555, "by_temperature_w_per_m_k": {"100 K": 0.469, "150 K": 0.768, "200 K": 1.0, "250 K": 1.17, "300 K": 1.3, "400 K": 1.47, "500 K": 1.56, "600 K": 1.62}, "notes_on_the_results": {"cautions": ["In cells 1, 2, 4 and 6, halving or doubling the Gaussian changes the value at 100 K by 10 to 13%."]}}, "minimum_thermal_conductivity": {"method": "Cahill and Pohl's formula, for comparison, with the speeds of sound from Voigt's averages of VASP's r²SCAN+rVV10 elastic constants. For those a learned potential proposed how the ions follow a strain.", "known_error": "For about 75 oxides and nitrides, the value at 300 K was a median 1.0 times the measured one, and 0.7 to 1.6 for eight in ten. Such cells' Young's moduli average about a fifth under the measured ones, so the speeds are probably a tenth low.", "longitudinal_and_transverse_speeds_km_per_s": [8.2, 4.6], "at_300_k_w_per_m_k": 1.4, "at_high_temperature_w_per_m_k": 1.9}, "thermodynamics": {"method": "Our harmonic sums over the same r²SCAN+rVV10 modes of our DFT code, at constant volume.", "known_error": "They weren't checked against measurements. They leave out anharmonicity, expansion, the glass transition and the configurational entropy.", "heat_capacity_j_per_g_k": {"100 K": 0.178, "150 K": 0.32, "200 K": 0.45, "250 K": 0.559, "300 K": 0.646, "400 K": 0.768, "500 K": 0.843, "600 K": 0.891}, "vibrational_entropy_at_300_k_j_per_k_and_mole_of_atoms": 12.7, "zero_point_energy_mev_per_atom": 93.4}, "vibrations": {"method": "Our sums over the same harmonic r²SCAN+rVV10 modes and Allen–Feldman diffusivities of our DFT code, with the cells pooled. A participation ratio is 1 where all atoms share a mode's energy equally.", "known_error": "They weren't checked against measurements. In four cells of various glasses, VASP's wavenumbers agreed within about 5 cm⁻¹ (root mean square). So small a cell describes the lowest band poorly, and overstates a localised mode's participation ratio.", "columns": ["per cent of the modes", "their mean diffusivity in mm²/s", "per cent of the conductivity at 300 K", "their mean participation ratio at Γ", "per cent of the infrared intensity at Γ, by the Born charges of every cell"], "by_wavenumber_per_cm": {"0 to 100": [2.3, 1.193, 7.9, 0.1, 0.4], "100 to 200": [9.4, 0.683, 17.5, 0.36, 1.7], "200 to 300": [14.1, 0.679, 24.3, 0.46, 3.2], "300 to 400": [14.0, 0.638, 20.4, 0.46, 6.4], "400 to 500": [11.9, 0.529, 12.4, 0.46, 9.0], "500 to 600": [12.1, 0.393, 7.9, 0.41, 16.1], "600 to 700": [11.2, 0.278, 4.2, 0.33, 21.5], "700 to 800": [10.4, 0.257, 2.9, 0.28, 21.3], "800 to 900": [7.8, 0.251, 1.6, 0.2, 11.1], "900 to 1000": [4.5, 0.226, 0.7, 0.12, 6.0], "1000 to 1100": [1.9, 0.141, 0.1, 0.06, 2.8], "1100 to 1200": [0.2, 0.063, 0.0, 0.02, 0.5]}}, "dielectric_response": {"method": "Perturbation theory in r²SCAN+rVV10 by our DFT code, on a shifted 2×2×2 mesh, with the ions' part from the harmonic modes at Γ. One soft mode can dominate that part in a cell, so these are medians over every cell.", "known_error": "These weren't themselves checked against measurements. In 356 oxide cells both constants were a median 2% above those of a method in VASP, whose static constant erred by about 25% against measured oxides. That one was 1.6 to 1.8 times too high for five of nine films with much La or Zr, and only 0.4 to 0.6 of the four highest measured constants, those of Nb₂O₅, SrTa₂O₆, LaLuO₃ and a bismuth borate.", "electronic_dielectric_constant": 3.65, "static_dielectric_constant": 10.2, "mean_born_charges_e": {"Al": 2.71, "Hf": 4.31, "N": -2.41, "O": -2.07, "Si": 3.04}}, "run_times": ["r²SCAN+rVV10 relaxation, perturbation theory with a field and Allen–Feldman sums in our DFT code, 6 runs (100 atoms): 347 to 387 s each on 16 vCPUs (AMD EPYC)."]}